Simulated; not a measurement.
{"series": "Loss of triaz from M(triaz)2 as a radical, in the gas", "what_changes": "the central atom, M", "about": "These values are gathered from the members' own records, and the series may have further members that aren't given here. A pair of members is compared in the methods that have both. The methods disagree on it if two put it in opposite orders, each by more than any stated margin, and it's otherwise too close to tell if one is within that margin. Signs are counted likewise. A percentage is null where the mean size is within the margin. Agreement between methods doesn't show that they're right.", "quantities": [{"quantity": "the reaction's enthalpy at 298 K, in kJ/mol", "methods_and_checks": [{"for": ["Mg(triaz)2", "Ca(triaz)2", "Sr(triaz)2", "Ba(triaz)2", "Zn(triaz)2", "Ge(triaz)2", "Sn(triaz)2"], "about": "Single points, in Gaussian bases, on PBE0-D3(BJ) structures, with shared vibrational and spin–orbit terms. CCSD(T) is in a triple-zeta basis, with MP2's correction to quadruple zeta. A member may never have been made. The check that follows covers only the members that are marked as within it. On 36 measured main-group bond enthalpies (nearly all to H, halogens or alkyls, and none of them to Ga or In), ωB97M-V is off by a mean of 10 kJ/mol (3.1%), and passes the marks that were set beforehand."}, {"for": ["Mn(triaz)2", "Fe(triaz)2", "Co(triaz)2", "Ni(triaz)2", "Pd(triaz)2", "Pt(triaz)2"], "about": "Single points, in Gaussian bases, on PBE0-D3(BJ) structures, with shared vibrational and spin–orbit terms. CCSD(T) is in a triple-zeta basis, with MP2's correction to quadruple zeta. A member may never have been made. The check that follows covers only the members that are marked as within it. On 30 measured transition metals' bond enthalpies (nearly all to F, Cl or methyl, and none of them to Zr or Hf), ωB97M-V is off by a mean of 18 kJ/mol (4.8%), and passes the marks that were set beforehand."}], "members": [{"member": "Mg(triaz)2", "ωB97M-V": 436.8, "PBE0-D3(BJ)": 403.5, "r²SCAN-D4": 393.1, "ωB97M(2)": 423.2}, {"member": "Ca(triaz)2", "ωB97M-V": 432.5, "PBE0-D3(BJ)": 402.4, "r²SCAN-D4": 393.8, "ωB97M(2)": 418.8}, {"member": "Sr(triaz)2", "ωB97M-V": 409.1, "PBE0-D3(BJ)": 378.9, "r²SCAN-D4": 368.4, "ωB97M(2)": 397.4}, {"member": "Ba(triaz)2", "ωB97M-V": 402.1, "PBE0-D3(BJ)": 369.9, "r²SCAN-D4": 358.1, "ωB97M(2)": 388.7}, {"member": "Mn(triaz)2", "ωB97M-V": 396.0, "PBE0-D3(BJ)": 368.3, "r²SCAN-D4": 357.6, "ωB97M(2)": 385.8}, {"member": "Fe(triaz)2", "note": "The methods disagree on the spin of Fe(triaz): the sextet is lower in PBE0-D3(BJ) and r²SCAN-D4 and ωB97M(2). Every value is for the quartet.", "ωB97M-V": 408.2, "PBE0-D3(BJ)": 405.7, "r²SCAN-D4": 382.9, "ωB97M(2)": 415.2}, {"member": "Co(triaz)2", "note": "The methods disagree on the spin of Co(triaz)2: the doublet is lower in r²SCAN-D4 and ωB97M(2). Every value is for the quartet.", "ωB97M-V": 383.5, "PBE0-D3(BJ)": 367.2, "r²SCAN-D4": 350.4, "ωB97M(2)": 372.4}, {"member": "Ni(triaz)2", "note": "In ωB97M-V the triplet of Ni(triaz)2 is only 15 kJ/mol higher, which is too little to be sure of its spin. Its own record has more doubts.", "ωB97M-V": 331.9, "PBE0-D3(BJ)": 313.8, "r²SCAN-D4": 338.4, "ωB97M(2)": 371.4}, {"member": "Pd(triaz)2", "ωB97M-V": 312.7, "PBE0-D3(BJ)": 306.3, "r²SCAN-D4": 315.6, "ωB97M(2)": 349.0}, {"member": "Pt(triaz)2", "ωB97M-V": 441.8, "PBE0-D3(BJ)": 434.1, "r²SCAN-D4": 420.1, "ωB97M(2)": 468.5}, {"member": "Zn(triaz)2", "ωB97M-V": 365.2, "PBE0-D3(BJ)": 342.5, "r²SCAN-D4": 330.1, "ωB97M(2)": 371.7}, {"member": "Ge(triaz)2", "ωB97M-V": 287.1, "PBE0-D3(BJ)": 263.8, "r²SCAN-D4": 251.6, "ωB97M(2)": 293.8}, {"member": "Sn(triaz)2", "ωB97M-V": 297.5, "PBE0-D3(BJ)": 273.4, "r²SCAN-D4": 262.0, "ωB97M(2)": 301.8}], "agreement": {"margin": 4.0, "all methods": {"on_each_member's_sign": {"agree": 13, "disagree": 0}, "on_each_pair's_order": {"agree": 68, "disagree": 1, "too_close_to_tell": 9}}, "PBE0-D3(BJ) against ωB97M-V": {"on_each_member's_sign": {"agree": 13, "disagree": 0}, "on_each_pair's_order": {"agree": 71, "disagree": 0, "too_close_to_tell": 7}, "mean_difference": -21.1, "mean_absolute_difference_as_percent_of_the_mean_size": 5.6, "mean_absolute_difference_in_changes_between_members_as_percent_of_their_mean_size": 19.1}, "r²SCAN-D4 against ωB97M-V": {"on_each_member's_sign": {"agree": 13, "disagree": 0}, "on_each_pair's_order": {"agree": 74, "disagree": 1, "too_close_to_tell": 3}, "mean_difference": -29.4, "mean_absolute_difference_as_percent_of_the_mean_size": 8.2, "mean_absolute_difference_in_changes_between_members_as_percent_of_their_mean_size": 27.2}, "ωB97M(2) against ωB97M-V": {"on_each_member's_sign": {"agree": 13, "disagree": 0}, "on_each_pair's_order": {"agree": 72, "disagree": 0, "too_close_to_tell": 6}, "mean_difference": 4.1, "mean_absolute_difference_as_percent_of_the_mean_size": 4.1, "mean_absolute_difference_in_changes_between_members_as_percent_of_their_mean_size": 34.3}}}]}